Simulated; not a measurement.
{"formula": "C7H2NBr3", "space_group": "P2_1/m", "property": "band gap", "method": {"name": "HSE06, without phonons or spin–orbit coupling, but for the values that name the coupling", "program": "dft", "known_error": ""}, "notes": ["Coordinates of k are in the reciprocal axes of the conventional cell."], "structure": {"cell": {"a": 4.834, "b": 10.15, "c": 8.522, "beta": 94.28}, "sites": [["C", "2e", 0.1165, 0.25, 0.3063], ["C", "2e", 0.3416, 0.25, 0.4227], ["C", "2e", 0.6771, 0.25, 0.0778], ["C", "4f", 0.0047, 0.1311, 0.2456], ["C", "4f", 0.2156, 0.6301, 0.8679], ["H", "4f", 0.2978, 0.5375, 0.9137], ["N", "2e", 0.5262, 0.25, 0.5172], ["Br", "2e", 0.3813, 0.25, 0.9202], ["Br", "4f", 0.1675, 0.5294, 0.3137]], "relaxed_in": "r²SCAN+rVV10", "starting_structure": "a measured one from the Crystallography Open Database"}, "values": {"band_gap_eV": 3.97, "gap_type": "indirect", "valence_top_at": "zone-boundary point k = (0.5, 0, −0.5)", "conduction_bottom_at": "zone-boundary point k = (0.5, 0, 0)", "least_direct_gap_eV": 4.07, "least_direct_gap_at": "zone-boundary point k = (0.5, 0, −0.5)", "band_gap_with_spin_orbit_eV": 3.96}, "ground_state": {"method": "r²SCAN+rVV10", "program": "dft", "energy_above_hull_meV_per_atom": 328, "band_gap_eV": 3.22, "magnetic_order": "none"}, "notes_on_the_results": {"notes": ["The gap with spin–orbit coupling is HSE06's, less the 0.01 eV that the coupling takes from the gap in r²SCAN on this structure."]}, "run_times": {"this_property": ["HSE06 single point with band energies (26 atoms, 16 k-points, bands at 4 k-points): 14 s on 16 vCPUs (Intel Xeon).", "r²SCAN single point (26 atoms, 36 k-points): 14 s on 4 vCPUs (Intel Xeon).", "r²SCAN single point (26 atoms, 96 k-points): 7 s on 16 vCPUs (Intel Xeon).", "r²SCAN single point with band energies, 3 runs (26 atoms, 36 k-points): from 7 s (bands at 10 k-points) to 16 s (bands at 68 k-points) on 16 vCPUs (Intel Xeon), summing to 31 s.", "r²SCAN+SOC single point with band energies (26 atoms, 36 k-points, with a search for the band edges over many further k-points): 30 s on 16 vCPUs (Intel Xeon).", "Together these used 23 vCPU-minutes.", "Of these, the runs added for a study of the band edges with spin–orbit coupling (methods run: r²SCAN, r²SCAN+SOC) used 19 vCPU-minutes.", "A calculation may also rest on runs that weren't added for it."]}}